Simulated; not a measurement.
{"formula": "NiCu3", "space_group": "Pmmm", "property": "electric field gradients and quadrupole couplings", "method": {"name": "r²SCAN", "program": "our DFT code", "known_error": "In our tests on 74 crystals, 83 quadrupole couplings of various elements lay typically 10% from the measured ones, and within 25% four times in five, though small ones can be far off."}, "notes": ["The gradients are for atoms at rest. Vzz is the tensor's principal value of largest size. A coupling is the size of eQVzz/h, for the isotope's tabulated quadrupole moment Q (Stone, IAEA, INDC(NDS)-0833, 2021). A site's number counts its element's sites in the structure's order.", "The gradient at Ni is less sure than the known error says. In our repeats of gradients over 0.3 × 10²¹ V/m² that passed our other checks, our DFT code's and VASP's sizes differed by over a quarter at 17 of 48 sites of Ni and 12 of 44 of Ir, against 4% of all others."], "caution": "Some of these results are doubtful; see the notes after them.", "values": {"sites": {"Ni": {"Vzz_1e21_V_per_m2": -0.32, "asymmetry": 0.25, "isotope": "61Ni", "quadrupole_coupling_size_MHz": 1.26, "highest_NQR_line_MHz": 0.638}, "Cu1": {"Vzz_1e21_V_per_m2": -1.05, "asymmetry": 0.63, "Vzz_axis": "along c (towards a neighbouring Ni)", "isotope": "63Cu", "quadrupole_coupling_size_MHz": 5.61, "highest_NQR_line_MHz": 2.99}, "Cu2": {"Vzz_1e21_V_per_m2": -0.65, "asymmetry": 0.28, "Vzz_axis": "along b", "isotope": "63Cu", "quadrupole_coupling_size_MHz": 3.45, "highest_NQR_line_MHz": 1.75}}}, "structure": {"cell": {"a": 2.513, "b": 3.518, "c": 5.034}, "sites": [["Ni", "1a", 0, 0, 0], ["Cu", "1c", 0, 0, 0.5], ["Cu", "2t", 0.5, 0.5, 0.2463]], "relaxed_in": "r²SCAN", "starting_structure": "a calculated one from the Alexandria database"}, "ground_state": {"method": "r²SCAN", "program": "our DFT code", "energy_above_hull_meV_per_atom": 29, "magnetic_order": "none"}, "notes_on_the_results": {"notes": ["By Löwdin's projections, Cu1's d orbitals hold 9.79 electrons, and dxy + dx²−y² − (dxz + dyz)/2 − dz² is +0.01, with z along the axis of Vzz; Cu2's d orbitals hold 9.78 electrons, and dxy + dx²−y² − (dxz + dyz)/2 − dz² is 0.00, with z along the axis of Vzz. These counts move charge from anions to cations, so they compare only between sites with like neighbours, and to about 0.03 electron. A positive imbalance makes Vzz more positive, but uneven p orbitals, which aren't counted, often outweigh it.", "At Ni, a coarser mesh of k-points may change the gradient by up to a quarter, or by 0.04 × 10²¹ V/m² where it is small."]}, "run_times": {"this_property": ["Our DFT code, r²SCAN single point with electric field gradients, 2 runs (4 atoms): 15 s (8,602 k-points) and 31 s (22,080 k-points) on 16 vCPUs (AMD EPYC).", "Our DFT code, r²SCAN single point (4 atoms, 4,760 k-points): 65 s on 4 vCPUs (Intel Xeon).", "Together these used 17 vCPU-minutes."]}}